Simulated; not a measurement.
{"material": "amorphous SiO₂/largely crystalline HfO₂ with an oxide layer of 50% Al and 50% B", "family": "dipole layers between amorphous silica and largely crystalline hafnia", "design": {"dopant": "Al", "codopant": "B", "share": 50}, "added_cations_1e14_per_cm2": {"Al": 3.63, "B": 3.63}, "method": "Learned potentials made this structure. NEP89 quenched the two films, and PET-MAD relaxed them, and then, with every mass set to 25 u, melted the middle of the stack at 5000 K, held it at 3200 K for 4.5 ps, cooled it to 1400 K in 9 ps and then to 100 K, and relaxed it. r²SCAN at 500 eV (PAW, Γ point, dipole correction) then relaxed it for up to 12 steps, towards 0.12 eV/Å. Atoms tagged 0 stayed where the potentials put them, and those tagged 2 moved as one body. The undoped stacks' and crystalline oxides' values were calculated beforehand in the DFT code, with the same PAW files. A threshold shift is the vacuum step of a blank, which is the same stack with a layer of HfO₂, less this stack's.", "check_against_measurements": "This method missed its check: for six elements, differences between mean shifts were 0.32 V off, where 0.25 was allowed and predicting no change gives 0.44. That supports a large change's direction, and not its size. The other quantities are unchecked. Measured with Al alone, in other stacks: +40 mV for each 10¹⁴/cm² (Suarez-Segovia et al., IEEE Electron Device Letters), and +0.12 V for 0.56 nm of its oxide (Zheng et al., IEEE Transactions on Electron Devices, 2022). No measured shift was compared for B.", "limits": "There is no silicon channel, gate metal or fixed charge, and the layer was put at the interface by hand. The potentials have no explicit long-range electrostatics. PET-MAD's energies favour large dipoles more than r²SCAN's do, so it probably exaggerates differences between layers. The slab's free faces can set its gap. The melt's height is fixed by an assumed volume for each oxide, which the added thickness mostly repeats.", "note": "This is one small glass. Its step scatters from glass to glass by 0.6 to 1.2 V, depending on the layer, so only the mean of many is a prediction. A state's shares are as the DFT code divides it among the atoms, and another division would give other shares.", "zero_of_the_shifts": "The blank only adds HfO₂ to HfO₂, which should shift nothing, yet its vacuum step lies 0.26 ± 0.05 V from that of the stack with no layer, for an unknown cause. So the zero of these shifts is unsure by about that much, and those from the blank were mostly more negative than the measured ones.", "threshold_shift_of_all_cells_V": {"mean": 0.003, "standard_error": 0.094, "cells": 128, "mean_from_the_stack_with_no_layer": 0.268}, "r2SCAN": {"vacuum_step_hafnia_less_silica_eV": -2.138, "slab_gap_eV": 3.598, "highest_filled_state_shares": {"O": 0.96, "Si": 0.03, "Hf": 0.0, "Al": 0.01, "B": 0.0}, "lowest_empty_state_shares": {"O": 0.39, "Si": 0.01, "Hf": 0.59, "Al": 0.0, "B": 0.01}, "threshold_shift_V": 0.787, "largest_force_left_eV_per_angstrom": 0.061, "dopants": {"Al": {"effective_coordination_number": 3.92, "oxygen_bond_angstrom": 1.797, "share_of_its_oxygens_on_Si": 0.5, "share_of_its_oxygens_on_Hf": 0.44}, "B": {"effective_coordination_number": 2.91, "oxygen_bond_angstrom": 1.367, "share_of_its_oxygens_on_Si": 0.58, "share_of_its_oxygens_on_Hf": 0.25}}, "Si_O_Si_bridges": 39, "oxygens_on_one_Si": 18, "O_O_bonds": 0}, "structure_from_the_learned_potentials": {"cell_angstrom": [10.5, 10.5, 28.0], "elements": "O O O O Si O O Si O Si O Si O O O O O Si Si O O Si Si Si O Si O O O Si O O O Si Si O O O Si O Si O O Si O Si O O Si O O O O O Si O O O O O O Si O Si Si O O O Si O O Si O O Hf O O O O O Hf O Hf Hf O O O Hf Hf O Hf Hf O O Hf Hf O O O O O O O O O Hf O O Hf Hf O O O O O O O Hf O O O Hf Hf Hf O Hf Hf O O O Hf O O O Hf O O O Hf O Hf O Hf O O O O O O O O O Al O B Al O Al B Al B O B O", "tags": "11101010110011101010101001111111010100000111000000000001100111001111000111221212221211212222211111112212122121221211212111211122221221122111212211111111111111111111", "positions_angstrom": [[3.245, 6.983, 13.749], [7.979, 8.498, 9.432], [2.647, 2.374, 17.539], [5.884, 2.443, 5.347], [0.766, 4.345, 15.219], [0.564, 1.267, 5.262], [6.056, 9.895, 17.095], [8.22, 1.629, 8.147], [8.259, 6.197, 9.651], [2.88, 5.547, 13.139], [4.979, 0.571, 7.112], [3.121, 4.092, 7.53], [7.077, 10.346, 13.046], [0.464, 9.37, 9.51], [2.485, 5.605, 11.543], [8.508, 2.124, 5.107], [7.851, 2.058, 11.882], [9.2, 8.319, 5.724], [1.585, 8.436, 8.833], [8.0, 7.351, 5.118], [5.566, 0.796, 9.738], [5.835, 0.018, 8.365], [7.065, 8.729, 13.154], [1.862, 1.843, 8.624], [3.276, 1.653, 5.478], [4.306, 8.038, 8.803], [8.403, 2.139, 9.644], [3.152, 4.87, 8.963], [9.449, 7.455, 11.569], [2.872, 6.044, 10.053], [9.274, 2.389, 16.901], [1.626, 6.959, 9.508], [7.012, 6.582, 7.395], [8.1, 7.492, 10.692], [3.934, 6.487, 6.017], [3.074, 9.071, 9.043], [9.583, 1.3, 7.344], [5.411, 6.386, 5.322], [4.66, 1.943, 6.297], [0.157, 7.94, 5.075], [6.974, 6.236, 5.794], [1.085, 10.292, 11.909], [3.189, 1.827, 9.561], [5.914, 2.83, 15.516], [1.915, 0.639, 7.532], [9.534, 1.0, 5.74], [1.792, 3.168, 7.662], [2.84, 7.321, 5.157], [8.152, 7.243, 8.355], [7.395, 0.229, 7.959], [2.162, 9.77, 5.272], [4.149, 7.168, 7.458], [7.429, 4.682, 5.476], [3.195, 5.057, 6.242], [1.643, 8.293, 5.654], [3.878, 0.139, 11.636], [4.24, 6.977, 10.032], [9.048, 9.944, 5.473], [7.467, 2.858, 7.389], [6.947, 7.898, 11.766], [4.846, 2.563, 11.516], [7.531, 1.385, 13.298], [4.41, 3.12, 7.386], [1.981, 0.748, 5.887], [4.335, 1.376, 10.608], [0.72, 1.487, 9.732], [5.601, 8.944, 8.593], [1.604, 4.942, 13.976], [7.337, 3.072, 5.781], [9.196, 7.953, 7.327], [1.437, 8.235, 7.251], [0.308, 0.118, 10.541], [1.858, 6.216, 18.719], [10.399, 8.248, 19.138], [2.278, 0.538, 22.497], [0.526, 6.937, 22.921], [4.13, 4.562, 13.225], [2.282, 9.785, 20.913], [4.767, 8.114, 18.932], [5.779, 9.792, 20.909], [9.277, 0.539, 22.495], [5.778, 7.265, 21.11], [8.239, 5.365, 16.328], [5.778, 0.542, 22.494], [9.685, 4.77, 15.119], [7.888, 0.916, 19.015], [5.778, 2.015, 21.104], [10.113, 1.062, 15.677], [7.529, 8.379, 21.393], [7.529, 4.496, 22.866], [5.778, 5.791, 22.498], [0.53, 3.124, 21.395], [4.029, 4.496, 22.87], [0.609, 3.391, 19.284], [0.095, 6.591, 18.028], [9.259, 9.879, 18.715], [6.726, 6.006, 17.984], [4.087, 5.377, 17.942], [9.271, 5.069, 17.956], [1.36, 4.742, 16.693], [0.528, 4.494, 22.866], [9.279, 7.26, 21.1], [9.16, 9.886, 16.68], [7.531, 6.939, 22.92], [7.391, 8.772, 19.045], [7.529, 3.129, 21.392], [2.278, 7.257, 21.107], [0.454, 7.739, 13.304], [4.027, 8.377, 21.397], [6.352, 7.859, 17.411], [7.529, 9.747, 22.868], [0.527, 9.744, 22.864], [4.494, 7.747, 16.228], [2.278, 2.007, 21.106], [1.486, 0.472, 16.475], [2.268, 9.017, 18.026], [4.026, 6.937, 22.925], [5.714, 4.502, 18.85], [9.28, 2.01, 21.106], [6.708, 4.08, 16.098], [4.133, 3.33, 19.356], [2.406, 4.167, 18.505], [4.028, 3.128, 21.395], [3.334, 7.393, 17.848], [5.854, 8.38, 14.098], [2.184, 0.414, 18.462], [2.278, 5.788, 22.499], [5.778, 4.543, 20.912], [4.028, 1.688, 22.921], [4.03, 9.746, 22.87], [2.778, 1.76, 15.644], [7.527, 1.689, 22.919], [9.276, 9.788, 20.91], [4.173, 0.564, 18.915], [6.038, 0.079, 19.06], [9.279, 4.537, 20.909], [0.528, 1.686, 22.924], [7.384, 3.397, 19.236], [9.269, 2.707, 18.753], [8.69, 1.48, 14.358], [9.278, 5.79, 22.493], [0.164, 0.798, 18.902], [0.529, 8.374, 21.392], [2.281, 4.536, 20.914], [8.628, 8.233, 13.729], [0.954, 2.666, 15.064], [3.338, 1.487, 13.526], [3.015, 9.597, 13.66], [0.03, 7.376, 16.285], [6.142, 1.581, 16.524], [9.246, 0.354, 10.974], [0.067, 9.842, 14.586], [9.523, 8.567, 15.47], [7.92, 7.398, 16.144], [3.411, 0.252, 12.896], [4.173, 8.204, 14.486], [4.348, 3.074, 15.281], [1.208, 9.321, 13.35], [8.504, 1.499, 10.829], [4.503, 2.904, 13.165], [5.411, 0.399, 16.404], [6.252, 2.339, 13.93], [9.714, 7.77, 12.845], [4.238, 0.274, 15.811]]}, "structure_after_r2SCAN": {"cell_angstrom": [10.5, 10.5, 28.0], "elements": "O O O O Si O O Si O Si O Si O O O O O Si Si O O Si Si Si O Si O O O Si O O O Si Si O O O Si O Si O O Si O Si O O Si O O O O O Si O O O O O O Si O Si Si O O O Si O O Si O O Hf O O O O O Hf O Hf Hf O O O Hf Hf O Hf Hf O O Hf Hf O O O O O O O O O Hf O O Hf Hf O O O O O O O Hf O O O Hf Hf Hf O Hf Hf O O O Hf O O O Hf O O O Hf O Hf O Hf O O O O O O O O O Al O B Al O Al B Al B O B O", "tags": "11101010110011101010101001111111010100000111000000000001100111001111000111221212221211212222211111112212122121221211212111211122221221122111212211111111111111111111", "positions_angstrom": [[3.423, 7.048, 13.749], [7.988, 8.5, 9.436], [2.881, 2.452, 17.533], [5.884, 2.443, 5.347], [0.954, 4.401, 15.223], [0.564, 1.267, 5.262], [6.266, 10.003, 17.106], [8.22, 1.629, 8.147], [8.309, 6.2, 9.648], [3.067, 5.605, 13.135], [4.979, 0.571, 7.112], [3.121, 4.092, 7.53], [7.217, 10.382, 13.004], [0.498, 9.365, 9.527], [2.598, 5.627, 11.561], [8.508, 2.124, 5.107], [7.996, 2.127, 11.904], [9.2, 8.319, 5.724], [1.613, 8.436, 8.831], [8.0, 7.351, 5.118], [5.581, 0.808, 9.729], [5.835, 0.018, 8.365], [7.208, 8.765, 13.145], [1.862, 1.843, 8.624], [3.276, 1.653, 5.478], [4.328, 8.042, 8.792], [8.423, 2.137, 9.641], [3.167, 4.865, 8.968], [9.542, 7.484, 11.54], [2.927, 6.052, 10.051], [9.498, 2.42, 16.915], [1.673, 6.964, 9.522], [7.012, 6.582, 7.395], [8.176, 7.493, 10.687], [3.934, 6.487, 6.017], [3.098, 9.076, 9.037], [9.583, 1.3, 7.344], [5.411, 6.386, 5.322], [4.66, 1.943, 6.297], [0.157, 7.94, 5.075], [6.974, 6.236, 5.794], [1.152, 10.334, 11.907], [3.193, 1.835, 9.562], [6.091, 2.912, 15.483], [1.915, 0.639, 7.532], [9.534, 1.0, 5.74], [1.792, 3.168, 7.662], [2.84, 7.321, 5.157], [8.152, 7.243, 8.355], [7.395, 0.229, 7.959], [2.162, 9.77, 5.272], [4.149, 7.168, 7.458], [7.429, 4.682, 5.476], [3.195, 5.057, 6.242], [1.643, 8.293, 5.654], [3.933, 0.184, 11.635], [4.291, 6.983, 10.019], [9.048, 9.944, 5.473], [7.467, 2.858, 7.389], [7.046, 7.882, 11.794], [4.896, 2.604, 11.483], [7.676, 1.409, 13.297], [4.41, 3.12, 7.386], [1.981, 0.748, 5.887], [4.364, 1.414, 10.59], [0.729, 1.494, 9.732], [5.622, 8.943, 8.583], [1.824, 4.986, 14.004], [7.337, 3.072, 5.781], [9.196, 7.953, 7.327], [1.437, 8.235, 7.251], [0.349, 0.123, 10.544], [2.061, 6.295, 18.715], [10.602, 8.317, 19.119], [2.53, 0.645, 22.504], [0.778, 7.044, 22.928], [4.337, 4.639, 13.192], [2.534, 9.892, 20.92], [4.979, 8.185, 18.959], [6.031, 9.899, 20.916], [9.529, 0.646, 22.502], [6.031, 7.372, 21.117], [8.429, 5.472, 16.29], [6.03, 0.649, 22.501], [9.884, 4.838, 15.114], [8.134, 1.022, 19.046], [6.03, 2.122, 21.111], [10.298, 1.113, 15.659], [7.782, 8.486, 21.4], [7.781, 4.603, 22.873], [6.03, 5.898, 22.505], [0.782, 3.231, 21.402], [4.282, 4.603, 22.877], [0.85, 3.49, 19.294], [0.3, 6.651, 18.016], [9.499, 9.968, 18.725], [6.922, 6.076, 17.899], [4.302, 5.473, 17.971], [9.457, 5.144, 17.918], [1.548, 4.79, 16.701], [0.781, 4.601, 22.874], [9.531, 7.367, 21.108], [9.365, 9.961, 16.702], [7.784, 7.046, 22.927], [7.609, 8.872, 19.045], [7.781, 3.236, 21.4], [2.531, 7.364, 21.114], [0.59, 7.776, 13.247], [4.279, 8.484, 21.404], [6.555, 7.963, 17.416], [7.781, 9.854, 22.875], [0.779, 9.851, 22.871], [4.68, 7.842, 16.245], [2.531, 2.114, 21.113], [1.69, 0.545, 16.466], [2.482, 9.107, 18.046], [4.278, 7.044, 22.932], [5.949, 4.596, 18.865], [9.532, 2.117, 21.113], [6.95, 4.158, 15.97], [4.384, 3.422, 19.359], [2.64, 4.248, 18.491], [4.28, 3.235, 21.402], [3.542, 7.482, 17.87], [6.008, 8.458, 14.122], [2.418, 0.502, 18.459], [2.53, 5.895, 22.506], [6.03, 4.65, 20.918], [4.28, 1.794, 22.928], [4.282, 9.853, 22.877], [2.959, 1.834, 15.634], [7.78, 1.796, 22.926], [9.528, 9.895, 20.917], [4.404, 0.648, 18.933], [6.282, 0.2, 19.067], [9.532, 4.644, 20.916], [0.78, 1.793, 22.932], [7.622, 3.511, 19.247], [9.507, 2.8, 18.751], [8.82, 1.486, 14.381], [9.53, 5.897, 22.5], [0.411, 0.879, 18.928], [0.782, 8.481, 21.399], [2.533, 4.643, 20.921], [8.774, 8.287, 13.704], [1.124, 2.724, 15.056], [3.485, 1.552, 13.533], [3.135, 9.666, 13.679], [0.197, 7.429, 16.28], [6.294, 1.707, 16.554], [9.29, 0.359, 10.978], [0.228, 9.868, 14.599], [9.67, 8.623, 15.486], [8.114, 7.526, 16.13], [3.525, 0.312, 12.909], [4.33, 8.278, 14.502], [4.523, 3.169, 15.263], [1.338, 9.353, 13.332], [8.58, 1.524, 10.829], [4.652, 2.965, 13.142], [5.596, 0.503, 16.427], [6.386, 2.345, 13.915], [9.839, 7.813, 12.806], [4.429, 0.353, 15.824]]}, "run_times": ["melt and quench of 2 cells with the learned potential PET-MAD, 64 runs (164 atoms): 2,103 to 6,297 s each on 4 vCPUs (AMD EPYC, Intel Xeon).", "r²SCAN relaxation, 128 runs (164 atoms): 118 to 925 s each on 16 vCPUs (AMD EPYC, Intel Xeon).", "HSE06 single point, 4 runs (164 atoms): 369 to 558 s each on 16 vCPUs (AMD EPYC)."]}